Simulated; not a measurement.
{"formula": "CuBSe2", "space_group": "I-42d", "property": "point defect", "of": {"defect": "interstitial Se"}, "method": {"name": "HSE06 supercell at one k-point, with the atoms held where r²SCAN left them after a search in PBEsol, and corrected for its size", "program": "VASP 6.6.1, with our DFT code for the band gap and the permittivities, our DFT code for the step to the valence-band top, and pydefect 0.10.1 for the correction", "known_error": "This sort of defect wasn't checked systematically, but donors' levels deeper than 0.1 eV were 0.3 eV from measured ones on average, and anion vacancies' 0.5 eV. Any check of this hybrid's levels against measurement, here or in the notes, used r²SCAN's step from the supercell's highest filled level to the valence-band top. None was repeated with the hybrid's own step, which is used here. That step is calculated in our DFT code, and is taken to be the same in VASP."}, "notes": ["Only its likeliest places were calculated, so a lower one may have been missed. Only the nearest neighbours are listed, so longer bonds may be left out.", "The remaining notes are on the crystal's structure and ground state.", "r²SCAN puts Cu's and Ag's filled d levels too high, so such a compound's gap is typically 0.6 to 1.1 eV too narrow, and can close."], "values": {"host_band_gap_eV": 2.39, "stable_charges": [0, -2], "transition_levels": [{"charges": "0/-2", "above_valence_band_eV": null, "below_conduction_band_eV": null}]}, "structure": {"cell": {"a": 5.287, "c": 9.67}, "sites": [["Cu", "4a", 0, 0, 0], ["B", "4b", 0, 0, 0.5], ["Se", "8d", 0.2963, 0.25, 0.125]], "relaxed_in": "r²SCAN", "starting_structure": "a calculated one from the Materials Project"}, "ground_state": {"method": "r²SCAN", "program": "our DFT code", "energy_above_hull_meV_per_atom": 42, "magnetic_order": "none"}, "notes_on_the_results": {"notes": ["Charges from +2 to −2 were calculated, in a supercell of 48 atoms whose images lie 9.7 Å apart. There, at one mean-value k-point, away from Γ, VASP relaxed 16 defect structures with PBEsol, and then, with r²SCAN, the best at each charge that the defect held. A relaxation stops, often at its first step in the second functional, once it is predicted to gain under 4 meV more in the first or 8 meV in the second, and that gain is counted. One that runs out of steps may have up to 50 meV left. The size correction (after Kumagai and Oba) uses a static permittivity of 9.9.", "VASP then ran HSE06 on five of the defect's structures and on the perfect cell, with the atoms held. Those are the states that were stable in r²SCAN or might become so, and the hybrid hasn't tested any other charge. The valence-band top is the perfect cell's highest level, moved by HSE06's own step from its k-point to the true top, and the gap of 2.4 eV is HSE06's by our DFT code. The step from the perfect cell's highest filled level to the valence-band top is 0.47 eV, by two HSE06 runs in our DFT code on r²SCAN's structures: the perfect supercell at its one k-point, and the crystal's own cell on a k-mesh. Having only one k-point shifts that level, usually downwards through the exact exchange, and counting the step from it cancels that error.", "As the Fermi level rises through the gap, the defect's charge goes from 0 to −2. No positive state was found to be stable in the gap (though the crossing (+1/0) lies only 0.29 eV inside the valence band).", "At a charge of −2, it has 2 B at 2.03 Å and 2 Cu at 2.35 to 2.71 Å, and one Se atom has moved 1.3 Å away from it. At a charge of 0, it has 1 B at 1.98 Å, 1 Se at 2.26 Å and 2 Cu at 2.53 to 2.58 Å, and one Se atom has moved 0.9 Å away from it.", "At one or more charges, the potentials at the distant atoms, on which the correction for the supercell's size is aligned, disagree among themselves. So that correction is unusually uncertain there, and the values that it's likeliest to spoil aren't given."]}, "run_times": {"this_property": ["Our DFT code, r²SCAN single point (8 atoms, 75 k-points): 4 s on 4 vCPUs (AMD EPYC).", "Our DFT code, HSE06 single point with band energies (8 atoms, 75 k-points, bands at 2 k-points): 17 s on 16 vCPUs (AMD EPYC).", "Our DFT code, r²SCAN single point with band energies (8 atoms, 147 k-points, bands at 4 k-points): 13 s on 4 vCPUs (AMD EPYC).", "Our DFT code, r²SCAN DFPT Γ-point phonons, permittivity and Born charges with their ground state (8 atoms, 5×5×5 k-mesh, 5×5×5 k-mesh for the density and further k-points of its own for the field's response): 31 s on 16 vCPUs (Intel Xeon).", "pydefect, finite-size charge corrections, 19 runs: 2 to 3 s each on 4 vCPUs, summing to 41 s.", "Our DFT code, HSE06 single point of the perfect supercell for the step to the valence-band top (48 atoms, 1 k-point): 12 s on 16 vCPUs (Intel Xeon).", "Our DFT code, HSE06 single point with band edges for the step to the valence-band top (8 atoms, 180 k-points): 16 s on 16 vCPUs (Intel Xeon).", "Its runs, timed or not, include those on the perfect crystal, and the semilocal search for the defect's structures."]}}